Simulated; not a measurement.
{"formula": "LaCdB5O10", "space_group": "P2_1/c", "property": "band gap under pressure", "method": {"name": "r²SCAN, from cells of slightly less and more volume with the shape and atoms relaxed, at 0 K", "program": "dft", "known_error": "In our tests of r²SCAN on nine mostly stiff crystals without moments, the gap's dE/d ln V was on average 1.0 eV from the measured one and its dE/dP 7 meV per GPa, though a soft crystal's error per GPa can be many times that."}, "notes": ["The remaining notes are on the crystal's structure and ground state.", "The gap in r²SCAN is typically 20 to 30% too narrow, by our tests."], "structure": {"cell": {"a": 8.786, "b": 7.904, "c": 12.904, "beta": 131.67}, "sites": [["La", "4e", 0.0435, 0.1772, 0.234], ["Cd", "4e", 0.485, 0.5903, 0.876], ["B", "4e", 0.0847, 0.6729, 0.6012], ["B", "4e", 0.1478, 0.6032, 0.9996], ["B", "4e", 0.2745, 0.0304, 0.0567], ["B", "4e", 0.3405, 0.5795, 0.257], ["B", "4e", 0.4755, 0.1747, 0.908], ["O", "4e", 0.0242, 0.7301, 0.9823], ["O", "4e", 0.0949, 0.1098, 0.9228], ["O", "4e", 0.1259, 0.5533, 0.8902], ["O", "4e", 0.1989, 0.7149, 0.2272], ["O", "4e", 0.2213, 0.5297, 0.6383], ["O", "4e", 0.2954, 0.535, 0.1282], ["O", "4e", 0.313, 0.0744, 0.8067], ["O", "4e", 0.3279, 0.6205, 0.5148], ["O", "4e", 0.4233, 0.1693, 0.4226], ["O", "4e", 0.4501, 0.1416, 0.1408]], "relaxed_in": "r²SCAN", "starting_structure": "a measured one from the Crystallography Open Database"}, "values": {"gap_slope_with_pressure_meV_per_GPa": 56.1, "gap_slope_with_log_volume_eV": -8.16, "least_direct_gap_slope_with_log_volume_eV": -7.63, "hydrostatic_bulk_modulus_GPa": 145}, "ground_state": {"method": "r²SCAN", "program": "dft", "energy_above_hull_meV_per_atom": 0, "band_gap_eV": 5.24, "magnetic_order": "none"}, "notes_on_the_results": {"notes": ["With 2% less and more volume (steps of 0.02 in ln V), and the shape and atoms relaxed, the pressure changes by +3.04 and −2.78 GPa, which is a bulk modulus of 145 GPa. Each 1% of volume changes a by 0.48%, b by 0.30% and c by 0.49%, and the angles too.", "The r²SCAN gap changes by +160 meV when squeezed and by −166 meV when stretched, so dE/d ln V is −8.16 eV and dE/dP is 56.1 meV per GPa.", "The least direct gap changes by +148 meV when squeezed and by −158 meV when stretched, so its dE/d ln V is −7.63 eV and its dE/dP is 52.5 meV per GPa."]}, "run_times": {"this_property": ["r²SCAN relaxation in a fixed cell, 7 runs (68 atoms, 75 k-points): from 46 s (3 steps) to 2.4 min (6 steps) on 16 vCPUs (Intel Xeon), summing to 11 min.", "r²SCAN single point with band energies, 3 runs (68 atoms, 3×3×3 k-mesh, bands at 48 k-points): 37 to 54 s each on 16 vCPUs (Intel Xeon), summing to 2.2 min.", "Together these used 3.6 vCPU-hours."]}}